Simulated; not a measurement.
{"series": "Substitutes for Zn, and its vacancy, at the threading mixed (a+c) dislocation in ZnO", "what_changes": "the defect", "about": "These values are gathered from the members' own records, and the series may have further members that aren't given here. A pair of members is compared in the methods that have both. The methods disagree on it if two put it in opposite orders, each by more than any stated margin, and it's otherwise too close to tell if one is within that margin. Signs are counted likewise. A percentage is null where the mean size is within the margin. Agreement between methods doesn't show that they're right.", "quantities": [{"quantity": "the binding energy at the best place found, with the Fermi level at mid-gap unless a note says otherwise, in eV (positive for attraction)", "methods_and_checks": ["Plane-wave PAW DFT, on periodic arrays of dislocations 1 to 4 nm apart. r²SCAN relaxed the structures, and the other methods are single points. This kind of calculation missed its small check against measurements. In Si, r²SCAN binds neutral O 44% and neutral B 90% more strongly than measured, and neutral Au 53% more weakly, though measurements average over sites. A weaker check of sites, mostly against images of nitride alloys, passed with 9 of 10: in eight cases in GaN, AlN and diamond (four from one experiment) r²SCAN puts the solute on the observed side of the core, as its size alone would, and in GaN it picks the dislocation that gathers more Al, but not the one that gathers more Mg. Binding energies in other hosts, and the charge levels, are unchecked."], "members": [{"member": "vacancy", "note": "Its charge is 0 at the core and −2 in the perfect crystal. Its record lists doubts.", "r²SCAN": 2.06, "HSE06": 3.03, "dielectric-dependent r²SCAN hybrid": 2.86}, {"member": "Li", "note": "Its charge is −1 at the core and −1 in the perfect crystal. Its record lists doubts.", "r²SCAN": 0.6, "HSE06": 0.68, "dielectric-dependent r²SCAN hybrid": 0.72}, {"member": "Na", "note": "Its charge is −1 at the core and −1 in the perfect crystal. Its record lists doubts.", "r²SCAN": 0.7, "HSE06": 0.75, "dielectric-dependent r²SCAN hybrid": 0.79}, {"member": "Mg", "note": "Its record lists doubts.", "r²SCAN": 0.15, "HSE06": 0.15, "dielectric-dependent r²SCAN hybrid": 0.14}, {"member": "Al", "note": "Its charge is +1 at the core and +1 in the perfect crystal. Its record lists doubts.", "r²SCAN": 0.42, "HSE06": 0.49, "dielectric-dependent r²SCAN hybrid": 0.51}, {"member": "Fe", "note": "Its charge is +1 at the core and +1 in the perfect crystal. Its record lists doubts."}, {"member": "Cu", "note": "Its record lists doubts.", "r²SCAN": 0.98, "HSE06": 0.86, "dielectric-dependent r²SCAN hybrid": 0.81}, {"member": "Ga", "note": "Its charge is +1 at the core and +1 in the perfect crystal. Its record lists doubts."}, {"member": "Ag", "note": "Its charge is 0 at the core and −1 in the perfect crystal. Its record lists doubts."}, {"member": "Cd", "note": "Its record lists doubts.", "r²SCAN": 0.57, "HSE06": 0.58, "dielectric-dependent r²SCAN hybrid": 0.62}, {"member": "In", "note": "Its charge is +1 at the core and +1 in the perfect crystal. Its record lists doubts.", "r²SCAN": 0.73, "HSE06": 0.73, "dielectric-dependent r²SCAN hybrid": 0.76}, {"member": "Sn", "note": "Its charge is +2 at the core and +2 in the perfect crystal. Its record lists doubts.", "r²SCAN": 1.22, "HSE06": 1.26, "dielectric-dependent r²SCAN hybrid": 1.27}, {"member": "Hg", "note": "Its record lists doubts.", "r²SCAN": 0.82, "HSE06": 0.8, "dielectric-dependent r²SCAN hybrid": 0.85}]}]}